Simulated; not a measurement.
{"material": "A free film of polar orthorhombic (Pca2₁) ZrO2 with (111) faces, 5 layers of cations thick, at -3% biaxial strain, with 1 × (OH⁻ added on the polarisation's positive face and H⁺ added on its negative one) in the cell", "series": ["A free film of polar orthorhombic (Pca2₁) ZrO2 with (111) faces, 5 layers of cations thick, with 1 × (OH⁻ added on the polarisation's positive face and H⁺ added on its negative one) in the cell. What changes is the strain.", "A free film of polar orthorhombic (Pca2₁) ZrO2 with (111) faces, 5 layers of cations thick, at -3% biaxial strain. What changes is what cancels the polarisation's bound charge.", "A free film of a compound in the phase polar orthorhombic (Pca2₁) with (111) faces, 5 layers of cations thick, at -3% biaxial strain, with 1 × (OH⁻ added on the polarisation's positive face and H⁺ added on its negative one) in the cell. What changes is the compound."], "method": "Plane-wave PAW DFT in VASP 6.6.1, with static nuclei and a 600 eV cutoff, on a neutral periodic film of Zr20O41H2 with 14 Å of vacuum and a dipole correction. It was cut from the crystal's r²SCAN+rVV10 structure (indexed on a cell of 5.273, 5.062 and 5.085 Å at 90.0°, 90.0° and 90.0°), with a face of 6.960 × 7.090 Å at 60.8°. Energies are on a 1×2 k-mesh that is shifted off Γ. Levels are on a 2×2 one with Γ, which can miss a band's edge, and so are HSE06's energies, as differences from r²SCAN+rVV10's. One-shot HSE06 is HSE06's energy and levels on r²SCAN+rVV10's orbitals, without self-consistency. There is no vibrational energy, substrate or electrode. The learned potential PET-MAD, with an electrostatic term of ours, relaxed 792 arrangements of a face on 1 cut of the crystal, with the inside held, and then 40 whole films. It also relaxed 3 starts made from the forms that like films take at another thickness or strain, in a smaller cell or in a like compound. With steps from PET-MAD, r²SCAN+rVV10 relaxed 3 structures, and this is the lowest that keeps the phase. The others ended +0.00 and +0.02 eV from it. No larger cell was searched, and no other phase unless this film or a like one fell into it. Every atom was free, with no symmetry. The other functionals' values are single points on that structure and on its crystal's. By our own marks, a film keeps its phase if at most a twentieth of its middle layers' bonds break, as few are new, and as vectors they lie within 0.35 Å of the crystal's on average. A bond that moves by over 1.2 Å counts as broken.", "known_errors": ["We have no measured energy for this sort of ending.", "The crystals' ionisation energies in HSE06, one-shot or self-consistent, against 9 from photoemission on oxides and GaN: 7% off on average (our mark is 10%), and 3 are too large in size; the changes between them are 71% off (mark 50%), and 24 of 27 go the right way. This missed our marks.", "A search with twice the effort, from another seed, found a lower form, by over 0.02 J/m², in 3 of 34 films with an ending or moved ions that keep their phase. The largest gain was 0.09 J/m², or 8% of their mean surface energy.", "The records give the forms so found, but a film with no such start may have missed as much.", "With hydrogen on the faces, the levels depend on which of several nearly tied arrangements is lowest. In 33 of our first 94 watered films with several forms, those within 0.1 eV of each other differed by over 0.5 eV in the vacuum's step, and by up to 1.9 eV, or 30% of an ionisation energy.", "In PBEsol, Quantum ESPRESSO's energies for each area differ from VASP's by 1.1% on average, in 82 of our bare films.", "On average over the 319 of our bare ZrO2 films that had both, one-shot HSE06 differs from self-consistent HSE06 by 0.2% in the energy for each area, +0.05 eV (+0.6%) in the ionisation energy and +0.12 eV (+2.4%) in the gap."], "doubts": ["Some of these results are doubtful; see the notes after them."], "thickness_at_the_crystal's_density_nm": 1.52, "r²SCAN+rVV10_phase": "Of the 53 bonds that its middle has as cut, it has broken 0, and it has made 0 new. As vectors they lie 0.03 Å from the crystal's. The coordination there is 6.8. So it keeps its phase.", "energies": {"about": "The film's energy over that of its crystal under the same strain and the gases, for the area of its two faces, so it's their mean. The cell takes up 1 H2O, as free molecules at 0 K.", "surface_energy_J_per_m2": {"r²SCAN+rVV10": 0.984, "r²SCAN": 0.771, "PBEsol": 0.75, "LDA": 0.921, "one-shot HSE06": 0.72, "spread_as_percent_of_the_main_value": 27}, "the_compound's_usual_phase": "monoclinic (P2₁/c)", "the_film's_energy_over_that_phase's_crystal_and_the_gases_meV_per_cation": {"r²SCAN+rVV10": 378.8, "r²SCAN": 347.9, "PBEsol": 315.9, "LDA": 315.0, "one-shot HSE06": 330.2}, "its_own_crystal's_part_of_that_meV_per_cation": {"r²SCAN+rVV10": 114.3, "r²SCAN": 140.7, "PBEsol": 114.4, "LDA": 67.5, "one-shot HSE06": 136.6}, "energy_of_the_change_from_the_bare_film_eV": {"for": "each pair of charges", "r²SCAN+rVV10": -1.225, "r²SCAN": -1.125, "PBEsol": -1.175, "LDA": -1.482, "one-shot HSE06": -1.111, "methods_agree_on_the_sign": "yes"}}, "r²SCAN+rVV10_stress": {"about": "The film's stress beyond its crystal's, as the mean of its two faces. It's positive where a face would shrink, and x is along the cell's first axis.", "surface_stress_N_per_m": {"xx": 5.79, "yy": 3.23, "xy": 0.16}, "the_crystal's_own_GPa": {"xx": -12.32, "yy": -14.2, "xy": -1.09}}, "r²SCAN+rVV10_polarisation": {"the_crystal's_bound_charge_by_formal_charges": "1.03 e on each face of the cell (38 μC/cm²), positive on the bottom", "opposite_charge_of_the_moved_ions_e": 1, "cations'_mean_shift_against_the_anions_along_x_y_and_the_normal_A": {"in_the_crystal": [0.207, -0.126, -0.196], "in_the_film's_middle": [0.207, -0.132, -0.198]}, "about_that_shift": "The film's is the crystal's, plus the mean change in each middle cation's offset from the centre of the 8 anions that are its nearest in the unstrained crystal. ", "that_shift_in_the_middle_along_the_crystal's_as_percent_of_it": 101}, "levels_eV": {"the_top's_vacuum_over_the_bottom's": {"r²SCAN+rVV10": 0.08, "r²SCAN": 0.07, "PBEsol": 0.07, "LDA": 0.07}, "about_the_edges": "Against the vacuum beside each face. The film's own edges are its last filled and first empty levels, wherever in the film they lie. The crystal's edges are those of the bulk, placed by the mean potential at the middle layers' cations, so they leave out surface states and confinement.", "the_film's_own_edges": {"r²SCAN+rVV10": {"top": {"ionisation_energy": 6.57, "electron_affinity": 2.28}, "bottom": {"ionisation_energy": 6.49, "electron_affinity": 2.2}, "gap": 4.29}, "one-shot HSE06": {"top": {"ionisation_energy": 7.32, "electron_affinity": 1.83}, "bottom": {"ionisation_energy": 7.24, "electron_affinity": 1.75}, "gap": 5.49}}, "the_crystal's_edges": {"r²SCAN+rVV10": {"top": {"ionisation_energy": 6.71, "electron_affinity": 2.26}, "bottom": {"ionisation_energy": 6.63, "electron_affinity": 2.18}, "gap": 4.45}, "one-shot HSE06": {"top": {"ionisation_energy": 7.46, "electron_affinity": 1.8}, "bottom": {"ionisation_energy": 7.38, "electron_affinity": 1.71}, "gap": 5.66}}}, "r²SCAN+rVV10_structure": {"about": "Coordinations are Hoppe's effective ones, with their weighted bond lengths. An anion's charge is Bader's, with its hydrogens'. A face's anions are those down to 1.2 Å under its outer layer of cations.", "space_group_within_0.05_A": "P1", "its_cut_leaves_two_like_faces": false, "the_crystal": {"coordination": 6.7, "bond_A": 2.125, "bader_charge_e": 2.67, "anions": ["4 O on 3 cations at 2.10 Å, -1.33 e", "4 O on 4 cations at 2.17 Å, -1.34 e"]}, "layers_of_cations_from_the_top": {"coordination": [5.9, 6.7, 6.8, 6.7, 6.1], "bond_A": [2.106, 2.124, 2.125, 2.127, 2.129], "bader_charge_e": [2.65, 2.68, 2.68, 2.67, 2.65]}, "spacings_between_them_A": [3.04, 3.049, 3.031, 3.044], "their_changes_from_the_crystal's_percent": [-0.1, 0.2, -0.4, 0.0], "each_face's_anions_and_any_foreign_ones_inside": {"top": ["1 O on 2 cations at 1.99 Å, -1.27 e", "4 O on 3 cations at 2.13 Å, -1.33 e", "2 O on 4 cations at 2.17 Å, -1.34 e", "1 OH on 2 cations at 2.22 Å, -0.71 e"], "bottom": ["5 O on 3 cations at 2.16 Å, -1.32 e", "2 O on 4 cations at 2.17 Å, -1.34 e", "1 OH on 2 cations at 2.23 Å, -0.70 e"]}, "cell_A": [[6.96, 0.0, 0.0], [3.464, 6.186, 0.0], [0.0, 0.0, 30.4]], "fractional_positions": {"H": "0.8957 0.9103 0.7692; 0.0324 0.5257 0.2308", "O": "0.9104 0.9709 0.7420; 0.3933 0.6470 0.7302; 0.9583 0.5634 0.7251; 0.4454 0.0342 0.7242; 0.7922 0.3409 0.7040; 0.3161 0.3797 0.6779; 0.7777 0.8786 0.6678; 0.1677 0.9619 0.6672; 0.5807 0.6444 0.6396; 0.0431 0.3456 0.6310; 0.6373 0.2406 0.6260; 0.1209 0.6909 0.6222; 0.4510 0.0330 0.6044; 0.9802 0.0576 0.5786; 0.4427 0.5535 0.5681; 0.8274 0.6461 0.5651; 0.2336 0.3240 0.5394; 0.6966 0.0400 0.5314; 0.3030 0.9192 0.5266; 0.7824 0.3733 0.5210; 0.1118 0.7144 0.5057; 0.6431 0.7401 0.4781; 0.1048 0.2292 0.4676; 0.4740 0.3359 0.4646; 0.8893 0.0044 0.4399; 0.3509 0.7305 0.4328; 0.9700 0.6004 0.4268; 0.4428 0.0564 0.4202; 0.7679 0.3987 0.4094; 0.3038 0.4231 0.3764; 0.7624 0.9105 0.3672; 0.1225 0.0269 0.3637; 0.5178 0.6915 0.3444; 0.9819 0.4377 0.3369; 0.6389 0.2761 0.3266; 0.0970 0.7440 0.3197; 0.4098 0.1013 0.3027; 0.9626 0.0911 0.2722; 0.6928 0.7545 0.2693; 0.4317 0.5737 0.2670; 0.0824 0.4144 0.2529", "Zr": "0.6290 0.6936 0.7032; 0.6337 0.1711 0.6967; 0.1240 0.2390 0.6966; 0.1250 0.7117 0.6960; 0.3084 0.3699 0.6017; 0.2999 0.8558 0.6005; 0.7934 0.9085 0.5978; 0.7833 0.3984 0.5925; 0.9725 0.0476 0.5025; 0.9654 0.5342 0.4986; 0.4540 0.5925 0.4978; 0.4451 0.0790 0.4925; 0.6341 0.7289 0.4031; 0.6252 0.2183 0.3992; 0.1113 0.2756 0.3977; 0.1093 0.7646 0.3925; 0.2917 0.4231 0.3042; 0.7735 0.9600 0.3004; 0.3008 0.8822 0.2973; 0.7813 0.4440 0.2902"}}, "notes_on_the_results": {"doubts": ["The bare film leaves this phase, so the energy of the change from it includes that, and is only rough. "]}, "run_times": ["a crystal's r²SCAN+rVV10 relaxation in VASP, with steps from PET-MAD, 2 runs (12 atoms): 274 to 1,361 s each on 16 vCPUs (AMD EPYC).", "a crystal's r²SCAN+rVV10 relaxation in VASP, with steps from PET-MAD (12 atoms): 791 s on 8 vCPUs (AMD EPYC).", "a search of the faces with the learned potential PET-MAD, 5 runs (60 to 63 atoms): 356 to 672 s each on 16 vCPUs (AMD EPYC, Intel Xeon).", "a film's r²SCAN+rVV10 relaxation in VASP, with steps from PET-MAD, 11 runs (60 to 63 atoms): 716 to 2,258 s each on 16 vCPUs (AMD EPYC, Intel Xeon).", "relaxations with the learned potential PET-MAD, 3 runs (60 to 63 atoms): 41 to 180 s each on 8 vCPUs (AMD EPYC).", "a film's single points in VASP, in r²SCAN+rVV10, r²SCAN, PBEsol and the LDA, with Bader's charges by critic2, 2 runs (60 to 63 atoms): 1,164 to 1,213 s each on 16 vCPUs (AMD EPYC).", "a film's one-shot HSE06 single point in VASP, after one in r²SCAN+rVV10, 2 runs (60 to 63 atoms): 1,436 to 1,629 s each on 16 vCPUs (AMD EPYC).", "a crystal's single points in VASP, in r²SCAN+rVV10, r²SCAN, PBEsol and the LDA, with Bader's charges by critic2, 2 runs (12 atoms): 209 to 274 s each on 8 vCPUs (AMD EPYC, Intel Xeon).", "a crystal's one-shot HSE06 single point in VASP, after one in r²SCAN+rVV10, 4 runs (12 atoms): 170 to 297 s each on 8 vCPUs (AMD EPYC).", "a crystal's single points in VASP, in r²SCAN+rVV10, r²SCAN, PBEsol and the LDA, with Bader's charges by critic2, 2 runs (12 atoms): 179 to 240 s each on 16 vCPUs (AMD EPYC).", "a molecule's r²SCAN+rVV10 relaxation in VASP, and its single points in the other functionals (3 atoms): 457 s on 16 vCPUs (AMD EPYC)."]}